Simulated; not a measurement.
{"formula": "C8H12ClN3O3S", "space_group": "P2_1", "property": "spin–orbit splittings at the band edges", "method": {"name": "r²SCAN with spin–orbit coupling", "program": "dft", "known_error": "In our tests on 11 semiconductors with no atom heavier than tellurium, r²SCAN's split-off energies were typically 5% under the measured ones (in Carrier and Wei, arXiv:cond-mat/0403409), while its gaps are usually too narrow, and its spin splittings have had only one test against measurement (Sakano et al., arXiv:1205.3005)."}, "notes": ["The bands, and so the gap, were made self-consistent with spin–orbit coupling, with no atom moved.", "Coordinates of k are in the reciprocal axes of the conventional cell.", "The remaining notes are on the crystal's structure and ground state.", "In a crystal of molecules, the gap in r²SCAN+rVV10 was typically 35 to 45% narrower than by G₀W₀ in our tests."], "values": {"r²SCAN_gap_without_the_coupling_eV": 3.08, "r²SCAN_gap_with_the_coupling_eV": 3.08, "valence_top_at": "zone-boundary point k = (0.5, 0, −0.5)", "conduction_bottom_at": "near k = (0.5, 0.33, 0)", "valence_spin_splitting_meV": 0, "valence_spin_splitting_coefficient_α_eV_Å": "under 0.05", "conduction_spin_splitting_meV": 0}, "structure": {"cell": {"a": 5.541, "b": 11.852, "c": 8.276, "beta": 104.9}, "sites": [["C", "2a", 0.0057, 0, 0.1706], ["C", "2a", 0.0379, 0.7652, 0.1457], ["C", "2a", 0.0866, 0.5149, 0.4758], ["C", "2a", 0.1119, 0.314, 0.7681], ["C", "2a", 0.1787, 0.8365, 0.0675], ["C", "2a", 0.2659, 0.4827, 0.6425], ["C", "2a", 0.386, 0.3695, 0.441], ["C", "2a", 0.4766, 0.25, 0.4316], ["H", "2a", 0.0486, 0.6747, 0.134], ["H", "2a", 0.0931, 0.0447, 0.5114], ["H", "2a", 0.1717, 0.5793, 0.4137], ["H", "2a", 0.231, 0.265, 0.71], ["H", "2a", 0.2427, 0.0016, 0.0139], ["H", "2a", 0.2692, 0.1839, 0.2254], ["H", "2a", 0.3581, 0.5565, 0.7103], ["H", "2a", 0.322, 0.7489, 0.5119], ["H", "2a", 0.3693, 0.7152, 0.9816], ["H", "2a", 0.387, 0.1921, 0.5021], ["H", "2a", 0.4234, 0.8538, 0.9243], ["H", "2a", 0.4771, 0.426, 0.37], ["O", "2a", 0.0012, 0.1027, 0.1896], ["O", "2a", 0.4439, 0.4072, 0.6126], ["O", "2a", 0.4356, 0.2176, 0.2623], ["N", "2a", 0.1264, 0.4278, 0.7531], ["N", "2a", 0.1441, 0.9497, 0.0761], ["N", "2a", 0.338, 0.7996, 0.9871], ["S", "2a", 0.0516, 0.3856, 0.3575], ["Cl", "2a", 0.4758, 0.0536, 0.8685]], "relaxed_in": "r²SCAN+rVV10", "starting_structure": "a measured one from the Crystallography Open Database"}, "ground_state": {"method": "r²SCAN+rVV10", "program": "dft", "energy_above_hull_meV_per_atom": 204, "magnetic_order": "none"}, "notes_on_the_results": {"notes": ["Without the coupling, neither edge is a threefold level that lies clear of the other bands, so no split-off energy is given.", "Spins at the valence edge: the band's two branches lie within 1 meV of each other. Near the zone-boundary point k = (0.5, 0, −0.5) they have no splitting that is linear in k, or one with a coefficient under 0.05 eV Å. The fit gives about 0.005, which is too small to be resolved here.", "Spins at the conduction edge: the band's two branches lie within 1 meV of each other. At the zone-boundary point k = (0.5, 0.5, 0) the level is fourfold, or nearly, so no one linear coefficient describes it."]}, "run_times": {"this_property": ["r²SCAN single point, 2 runs (56 atoms): 9 s (24 k-points) and 42 s (80 k-points) on 16 vCPUs (Intel Xeon).", "r²SCAN single point with band energies, 3 runs (56 atoms, 24 k-points): from 19 s (bands at 10 k-points) to 62 s (bands at 76 k-points) on 16 vCPUs (Intel Xeon), summing to 1.9 min.", "r²SCAN+SOC single point with band energies (56 atoms, 24 k-points, with a search for the band edges over many further k-points): 4.8 min on 16 vCPUs (Intel Xeon).", "Together these used 2.0 vCPU-hours."]}}